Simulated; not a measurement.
{"formula": "CaZn2BiSb", "space_group": "P3m1", "property": "orbital make-up of the electronic states", "method": {"name": "r²SCAN+rVV10, with Löwdin's projections of the states", "program": "our DFT code", "known_error": "In our tests on 61 crystals, our DFT code and VASP agreed within 0.05 eV on a centre and 1 point on a share nine times in ten, but another choice of orbitals often changes a share by 10 to 60% of itself, and typically moves a centre by 0.1 eV, or by 0.3 for an early metal's d and 0.7 for a metal's p."}, "notes": ["Our DFT code projects the states on free atoms' orbitals, made orthogonal by Löwdin's method, and our own script averages over energy, so counts and shares are approximate.", "A shell's centre is the mean energy of the middle 80% of its filled states, over all its element's atoms, and its marks are the means around their 10% and 90% points. Its count includes its share of the bonds, so a formally empty shell has one too.", "In our tests against measurement (in arXiv:1505.05245 and arXiv:2007.11150), r²SCAN put the d states of Zn and Cd 1.6 to 3.2 eV too high.", "Energies are from the Fermi level, and states are counted down to −17 eV. A shell may have gaps between its marks, so its centre is a mean and needn't be a level. Weight in a distant band can pull a mark far out, and the centre too.", "Densities of states are of both spins, and are converged to about 5%, except beside narrow peaks and in dips. Those at the Fermi level are averaged over about 0.1 eV, so beside a steep edge they take in its tail.", "The rest of the states lies in shells that aren't named, such as most elements' outer s, or in no orbital, as between the atoms. Most metals' empty p shells aren't projected on, so their neighbours' counts and shares take in part of that weight.", "The empty d shell of Ca is projected on for the shares, and not for the counts.", "The d shell of Ca is wide enough to take in part of the neighbours' states, so its weight at the Fermi level can be too high.", "These states are calculated without spin–orbit coupling, which would split Bi 6p and Sb 5p."], "values": {"filled_shells": {"Zn 3d": {"electrons_per_atom": 10.0, "centre_eV": -7.87, "lower_mark_eV": -8.0, "upper_mark_eV": -7.7}, "Bi 6s": {"electrons_per_atom": 1.8, "centre_eV": -11.45, "lower_mark_eV": -12.0, "upper_mark_eV": -7.7}, "Bi 6p": {"electrons_per_atom": 4.7, "centre_eV": -2.75, "lower_mark_eV": -5.4, "upper_mark_eV": -1.1}, "Sb 5s": {"electrons_per_atom": 1.8, "centre_eV": -9.97, "lower_mark_eV": -10.7, "upper_mark_eV": -5.8}, "Sb 5p": {"electrons_per_atom": 4.7, "centre_eV": -3.03, "lower_mark_eV": -5.6, "upper_mark_eV": -1.4}}, "states_at_the_fermi_level_per_eV_per_atom": 0.024, "mean_states_per_eV_per_atom_in_ranges_from_the_fermi_level": {"−1.5 to 0 eV": 0.23, "−0.3 to 0 eV": 0.038, "0 to 0.3 eV": 0.016, "0 to 1.5 eV": 0.26}, "shares_at_the_fermi_level_percent": {"Bi 6p": 45, "Sb 5p": 26, "Ca 3d": 4, "Zn 3d": 2, "Sb 5s": 2, "Bi 6s": 1, "the rest": 20}, "states_at_the_fermi_level_per_eV_per_atom_of_its_element": {"Ca 3d": 0.004, "Zn 3d": 0.001, "Bi 6s": 0.002, "Bi 6p": 0.054, "Sb 5s": 0.002, "Sb 5p": 0.032}}, "structure": {"cell": {"a": 4.481, "c": 7.468}, "sites": [["Ca", "1a", 0, 0, 0], ["Zn", "1b", "1/3", "2/3", 0.3602], ["Zn", "1c", "2/3", "1/3", 0.62], ["Bi", "1b", "1/3", "2/3", 0.7413], ["Sb", "1c", "2/3", "1/3", 0.2523]], "relaxed_in": "r²SCAN+rVV10", "starting_structure": "a calculated one from the Open Quantum Materials Database"}, "ground_state": {"method": "r²SCAN+rVV10", "program": "our DFT code", "energy_above_hull_meV_per_atom": 42, "magnetic_order": "none"}, "notes_on_the_results": {"notes": ["Within 1.5 eV of the Fermi level the density of states, per eV and atom and averaged over about 0.1 eV, is highest (0.76) at the lower end of that range. Within 1.5 eV of the Fermi level it is lowest (0.014) at +0.05 eV."]}, "run_times": {"this_property": ["Our DFT code, r²SCAN+rVV10 single point with density of states, 2 runs (5 atoms, 405 k-points, 2,601-point k-mesh for the density of states): 17 to 22 s each on 16 vCPUs (AMD EPYC).", "Of these, the runs added for the analysis of the shells (methods run: r²SCAN+rVV10) used 4.5 vCPU-minutes.", "Of these, the runs added for the analysis of the Fermi level (methods run: r²SCAN+rVV10) used 5.9 vCPU-minutes.", "A calculation may also rest on runs that weren't added for it."]}}